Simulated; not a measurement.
{"formula": "NbFe4P2", "space_group": "P4_2/mnm", "property": "magnetocrystalline anisotropy and orbital moments", "method": {"name": "r²SCAN with spin–orbit coupling, in the projected form, by second variation, summed by tetrahedra, without the spins' canting", "program": "dft", "known_error": "On 20 ferromagnetic metals in our tests, given their measured structures and orders, it had the measured easy direction for 16 and the anisotropy constant within a factor of two for 10, but another order can reverse its sign. r²SCAN has no unique form for spins that can tilt. On 60 random magnets with small cells, in the DFT code but with smearing, older PAW data and coarser k-meshes, the spin–orbit part in its multicollinear form, which we trust less, differed from the projected form's by a median of 21%, and had the other sign for 6."}, "notes": ["The anisotropy field is 2K/M, the magnetic hardness is √(K/μ₀M²), and the bound on the energy product is for a coercivity as large as that field.", "The anisotropy is for 0 K, and includes the dipolar energy. We haven't tested the orbital moments against measurements.", "The remaining notes are on the crystal's structure and ground state.", "r²SCAN puts the magnetic metals Cr, Fe and Co too low in energy beside many of their compounds, so one that has been made can seem unstable, most of all where that element is among its competing phases.", "r²SCAN can give a metal moments that are too large, or that the real one lacks, and can choose the wrong order."], "values": {"anisotropy_constant_MJ_per_m3": 0.63, "anisotropy_energy_meV_per_magnetic_atom": 0.084, "easy_axis": "c", "direction_is_clear_of_the_k_point_error": true, "anisotropy_field_T": 1.3, "magnetic_hardness_parameter": 0.74, "bound_on_the_energy_product_kJ_per_m3": 288, "spin_magnetisation_T": 1.2, "orbital_moments_μB": {"spins along c": {"Nb": 0.01, "Fe": 0.056}, "spins along a": {"Nb": -0.001, "Fe": 0.051}}}, "structure": {"cell": {"a": 6.831, "c": 3.637}, "sites": [["Nb", "2a", 0, 0, 0], ["Fe", "8i", 0.1606, 0.5912, 0], ["P", "4f", 0.2879, 0.2879, 0]], "relaxed_in": "r²SCAN", "starting_structure": "a calculated one, made by putting other elements into a structure from the Materials Project or the Crystallography Open Database and relaxing it with the learned potential PET-OMat"}, "ground_state": {"method": "r²SCAN", "program": "dft", "energy_above_hull_meV_per_atom": 73, "magnetic_order": "ferromagnetic"}, "notes_on_the_results": {"notes": ["Spin–orbit coupling is added to the collinear state by second variation. In r²SCAN the spin moments within atomic spheres are Nb 0.07, Fe 2.26, P −0.06 μB.", "The easy axis is c. Spins at right angles to it, along a, cost 0.084 meV per magnetic atom more, so K = 0.63 MJ/m³, to within about 0.02 from the k-points and how they are summed.", "In meV per magnetic atom, the energy along a less that along c is made of +0.074 from spin–orbit coupling in second variation with smearing, +0.004 from removing the smearing and +0.006 from the dipolar fields between the atoms (without a sample's shape). Half the change in each element's spin–orbit energy is Nb +0.003, Fe +0.069, P +0.003. That splits what two elements cause together equally between them, and would add up to the first part if second order were exact.", "Orbital moments are means over a site's atoms, projected on orthogonalised (Löwdin) atomic orbitals, in second variation, and positive where parallel to the atom's spin.", "The dipolar part is summed over the spin density of the run without spin–orbit coupling. It leaves out each atom's field on itself, taking an atom to be all the points that lie nearest to it.", "In its projected form, r²SCAN sees the spin density only along the direction that is being tested, so a tilt of the spins away from that direction has no exchange field. Symmetry lets the spins cant when they lie along some of these directions. The projected form leaves out the energy of that canting, which can exceed the whole anisotropy, and reverse its sign.", "The finest k-mesh has 2,000 points. The directions' energies are summed on it by tetrahedra, which have no smearing but converge more slowly with the k-mesh. The density, the spin and orbital moments and the elements' shares have a Gaussian smearing of 0.1 eV. The PAW data and the cutoff, of 561 eV, are the defaults of the DFT code."]}, "run_times": {"this_property": ["r²SCAN single point (14 atoms, 250 k-points, spin-polarised): 29 s on 4 vCPUs (Intel Xeon).", "NumPy and SciPy, dipolar sum over the spin density: 7 s on 4 vCPUs (Intel Xeon).", "r²SCAN single point with force-theorem magnetic anisotropy, continued from the converged state (14 atoms, 250 k-points, 2,000-point k-mesh for the non-self-consistent bands, spin-polarised): 4.0 min on 4 vCPUs (Intel Xeon).", "Together these used 19 vCPU-minutes."]}}